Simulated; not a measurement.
{"material": "amorphous Ho₂Ti₂O₇ on 4H-SiC", "family": "amorphous insulators on GaN and silicon carbide", "design": {"channel": "4H-SiC", "host": "Ti", "guest": "Ho", "share": 0.5, "nitrogen": 0}, "what": "one periodic stack of amorphous Ho₂Ti₂O₇ and 4H-SiC(0001), with two interfaces", "formula": "Ho18Ti18C120H24O75Si120", "method": "Quenched from the melt with the learned potential PET-MAD, and partly relaxed in r²SCAN (our DFT code) with the channel's inner planes held. The barriers use this stack's line-up, HSE06 edges for the channel, and dielectric-dependent PBE0 edges for the vibrating glass. The channel is two mirrored halves, whose backs are capped with hydrogen and face each other across a gap.", "check_against_measurements": {"summary": "Barriers for holes were compared with 18 photoemission values from three groups, mostly of simple oxides on GaN. A change of insulator within one group's values was 0.63 eV off, against 1.03 eV for predicting no change, but among the metal oxides alone it was hardly better than predicting no change. Barriers for electrons failed the same check (1.6 eV off, no better than no change), and oxynitrides, the interface's own dipole and the other properties are unchecked.", "properties": {"barrier for holes": {"bar": "missed, with an error in a change of 0.63 eV, where 0.5 was allowed and predicting no change gives 1.03", "least_change_taken_as_resolved": "0.65 eV"}}, "failed": {"barrier for electrons": "an error in a change of 1.63 eV, against a bar of 0.50 and 1.60 for predicting no change"}}, "known_limit": "Against 12 measured cases on GaN and SiC, ten of this method's conduction edges were within about 0.8 eV, as often high as low. MgO's was about 3 eV too low, and that of an oxide of Al and Ti 1.5 eV too high. So a change in the barrier for electrons between insulators was no better than predicting none. Where our DFT code holds a lanthanide's 4f shell in the core, it uses pslibrary's PAW files with an added f projector. That projector was set by agreement with VASP, so a repeat in VASP isn't wholly independent.", "caveats": ["The learned potential treated Ho as Y. DFT has Ho with its 4f shell in the core, so the edges leave out any 4f levels.", "By our own rule, a cell is partly crystallised if its cations' strongest Bragg peak is over half a perfect crystal's. Glassy ones have 0.15 to 0.4 of it, and some lie between.", "The hybrid's gaps of these glasses can miss those of real films by about 2 eV either way. Silica's is 9.9 eV against a measured 8.9 (Afanas'ev and Stesmans, 2000), and MgO's barriers on GaN are 2.3 eV for holes and 0.1 for electrons, against a measured 1.2 and 2.8 (Supardan and colleagues, 2019)."], "quench_ps": 13.8, "partly_crystallised": false, "strongest_bragg_peak_of_the_cations": 0.368, "barriers_ev": {"electrons": -0.279, "holes": 2.35}, "r2scan_gap_at_one_k_point_ev": 1.238, "largest_force_left_ev_angstrom": 0.61, "structure_from_learned_potential": {"lattice_angstrom": [[9.228, 5.328, 0.0], [-9.228, 5.328, 0.0], [0.0, 0.0, 44.399]], "sites_fractional": [["Si", 0.999, 0.5052, 0.6183], ["Si", 0.1631, 0.8315, 0.6144], ["Si", 0.9905, 0.9907, 0.616], ["Si", 0.163, 0.3325, 0.6172], ["Si", 0.3307, 0.6656, 0.6168], ["Si", 0.3245, 0.1586, 0.6198], ["Si", 0.4958, 0.4998, 0.619], ["Si", 0.663, 0.831, 0.6159], ["Si", 0.4982, 0.0027, 0.6181], ["Si", 0.665, 0.333, 0.6176], ["Si", 0.8291, 0.6638, 0.6174], ["Si", 0.8323, 0.1673, 0.618], ["C", 0.1659, 0.6653, 0.6023], ["C", 0.331, 0.9995, 0.6029], ["C", 0.1601, 0.1622, 0.6042], ["C", 0.3309, 0.4985, 0.6033], ["C", 0.4973, 0.8333, 0.6035], ["C", 0.4939, 0.3304, 0.6052], ["C", 0.6634, 0.6639, 0.6031], ["C", 0.8289, 0.9991, 0.6028], ["C", 0.6666, 0.1675, 0.6032], ["C", 0.8315, 0.5003, 0.6034], ["C", 0.994, 0.829, 0.6018], ["C", 0.9977, 0.3357, 0.6038], ["Si", 0.1666, 0.6659, 0.5602], ["Si", 0.3336, 0.0008, 0.5606], ["Si", 0.1658, 0.1658, 0.5611], ["Si", 0.3331, 0.4997, 0.5607], ["Si", 0.4994, 0.8335, 0.5607], ["Si", 0.4984, 0.3325, 0.5616], ["Si", 0.666, 0.6657, 0.5606], ["Si", 0.8325, 0.0001, 0.5603], ["Si", 0.6669, 0.167, 0.5609], ["Si", 0.8331, 0.5001, 0.5608], ["Si", 0.9985, 0.8324, 0.5599], ["Si", 0.9993, 0.334, 0.561], ["C", 0.1667, 0.5, 0.5465], ["C", 0.3333, 0.8333, 0.5465], ["C", 0.1667, 1.0, 0.5465], ["C", 0.3333, 0.3333, 0.5465], ["C", 0.5, 0.6667, 0.5465], ["C", 0.5, 0.1667, 0.5465], ["C", 0.6667, 0.5, 0.5465], ["C", 0.8333, 0.8333, 0.5465], ["C", 0.6667, 1.0, 0.5465], ["C", 0.8333, 0.3333, 0.5465], ["C", 0.0, 0.6667, 0.5465], ["C", 0.0, 0.1667, 0.5465], ["Si", 0.1667, 0.5, 0.5038], ["Si", 0.3333, 0.8333, 0.5038], ["Si", 0.1667, 1.0, 0.5038], ["Si", 0.3333, 0.3333, 0.5038], ["Si", 0.5, 0.6667, 0.5038], ["Si", 0.5, 0.1667, 0.5038], ["Si", 0.6667, 0.5, 0.5038], ["Si", 0.8333, 0.8333, 0.5038], ["Si", 0.6667, 1.0, 0.5038], ["Si", 0.8333, 0.3333, 0.5038], ["Si", 0.0, 0.6667, 0.5038], ["Si", 0.0, 0.1667, 0.5038], ["C", 0.1667, 0.6667, 0.4896], ["C", 0.3333, 0.0, 0.4896], ["C", 0.1667, 0.1667, 0.4896], ["C", 0.3333, 0.5, 0.4896], ["C", 0.5, 0.8333, 0.4896], ["C", 0.5, 0.3333, 0.4896], ["C", 0.6667, 0.6667, 0.4896], ["C", 0.8333, 0.0, 0.4896], ["C", 0.6667, 0.1667, 0.4896], ["C", 0.8333, 0.5, 0.4896], ["C", 0.0, 0.8333, 0.4896], ["C", 0.0, 0.3333, 0.4896], ["Si", 0.1667, 0.6667, 0.4471], ["Si", 0.3333, 0.0, 0.4471], ["Si", 0.1667, 0.1667, 0.4471], ["Si", 0.3333, 0.5, 0.4471], ["Si", 0.5, 0.8333, 0.4471], ["Si", 0.5, 0.3333, 0.4471], ["Si", 0.6667, 0.6667, 0.4471], ["Si", 0.8333, 0.0, 0.4471], ["Si", 0.6667, 0.1667, 0.4471], ["Si", 0.8333, 0.5, 0.4471], ["Si", 0.0, 0.8333, 0.4471], ["Si", 0.0, 0.3333, 0.4471], ["C", 1.0, 0.5, 0.433], ["C", 0.1667, 0.8333, 0.433], ["C", 0.0, 0.0, 0.433], ["C", 0.1667, 0.3333, 0.433], ["C", 0.3333, 0.6667, 0.433], ["C", 0.3333, 0.1667, 0.433], ["C", 0.5, 0.5, 0.433], ["C", 0.6667, 0.8333, 0.433], ["C", 0.5, 1.0, 0.433], ["C", 0.6667, 0.3333, 0.433], ["C", 0.8333, 0.6667, 0.433], ["C", 0.8333, 0.1667, 0.433], ["Si", 1.0, 0.5, 0.3904], ["Si", 0.1667, 0.8333, 0.3904], ["Si", 0.0, 0.0, 0.3904], ["Si", 0.1667, 0.3333, 0.3904], ["Si", 0.3333, 0.6667, 0.3904], ["Si", 0.3333, 0.1667, 0.3904], ["Si", 0.5, 0.5, 0.3904], ["Si", 0.6667, 0.8333, 0.3904], ["Si", 0.5, 1.0, 0.3904], ["Si", 0.6667, 0.3333, 0.3904], ["Si", 0.8333, 0.6667, 0.3904], ["Si", 0.8333, 0.1667, 0.3904], ["C", 0.1667, 0.6667, 0.3762], ["C", 0.3333, 0.0, 0.3762], ["C", 0.1667, 0.1667, 0.3762], ["C", 0.3333, 0.5, 0.3762], ["C", 0.5, 0.8333, 0.3762], ["C", 0.5, 0.3333, 0.3762], ["C", 0.6667, 0.6667, 0.3762], ["C", 0.8333, 0.0, 0.3762], ["C", 0.6667, 0.1667, 0.3762], ["C", 0.8333, 0.5, 0.3762], ["C", 0.0, 0.8333, 0.3762], ["C", 0.0, 0.3333, 0.3762], ["H", 0.1667, 0.6667, 0.3521], ["H", 0.3333, 0.0, 0.3521], ["H", 0.1667, 0.1667, 0.3521], ["H", 0.3333, 0.5, 0.3521], ["H", 0.5, 0.8333, 0.3521], ["H", 0.5, 0.3333, 0.3521], ["H", 0.6667, 0.6667, 0.3521], ["H", 0.8333, 0.0, 0.3521], ["H", 0.6667, 0.1667, 0.3521], ["H", 0.8333, 0.5, 0.3521], ["H", 0.0, 0.8333, 0.3521], ["H", 0.0, 0.3333, 0.3521], ["Si", 0.0014, 0.5001, 0.9993], ["Si", 0.1684, 0.8385, 0.9998], ["Si", 0.0079, 0.0065, 0.001], ["Si", 0.1715, 0.3344, 0.9992], ["Si", 0.3358, 0.6705, 0.9995], ["Si", 0.3416, 0.173, 0.0013], ["Si", 0.5056, 0.5082, 0.9984], ["Si", 0.6668, 0.8355, 0.001], ["Si", 0.4971, 0.0, 0.9998], ["Si", 0.6736, 0.335, 0.9995], ["Si", 0.8393, 0.6713, 0.9984], ["Si", 0.8364, 0.1685, 0.0002], ["C", 0.1683, 0.6696, 0.0132], ["C", 0.3342, 0.0019, 0.0149], ["C", 0.1724, 0.1711, 0.015], ["C", 0.337, 0.5038, 0.0133], ["C", 0.5006, 0.8353, 0.0144], ["C", 0.5089, 0.3418, 0.0136], ["C", 0.6722, 0.6709, 0.0135], ["C", 0.8364, 0.002, 0.0139], ["C", 0.6676, 0.1664, 0.0135], ["C", 0.8368, 0.5037, 0.0135], ["C", 0.002, 0.8361, 0.0139], ["C", 0.0032, 0.3344, 0.0139], ["Si", 0.167, 0.6671, 0.0562], ["Si", 0.3332, 0.9999, 0.0569], ["Si", 0.1676, 0.1676, 0.0569], ["Si", 0.334, 0.5005, 0.0562], ["Si", 0.4997, 0.8335, 0.0568], ["Si", 0.502, 0.3355, 0.0563], ["Si", 0.6677, 0.6669, 0.0564], ["Si", 0.8339, 0.0004, 0.0567], ["Si", 0.6666, 0.1666, 0.0564], ["Si", 0.8337, 0.5008, 0.0563], ["Si", 0.0002, 0.8334, 0.0566], ["Si", 0.0006, 0.3335, 0.0564], ["C", 0.1667, 0.5, 0.0708], ["C", 0.3333, 0.8333, 0.0708], ["C", 0.1667, 1.0, 0.0708], ["C", 0.3333, 0.3333, 0.0708], ["C", 0.5, 0.6667, 0.0708], ["C", 0.5, 0.1667, 0.0708], ["C", 0.6667, 0.5, 0.0708], ["C", 0.8333, 0.8333, 0.0708], ["C", 0.6667, 1.0, 0.0708], ["C", 0.8333, 0.3333, 0.0708], ["C", 0.0, 0.6667, 0.0708], ["C", 0.0, 0.1667, 0.0708], ["Si", 0.1667, 0.5, 0.1134], ["Si", 0.3333, 0.8333, 0.1134], ["Si", 0.1667, 1.0, 0.1134], ["Si", 0.3333, 0.3333, 0.1134], ["Si", 0.5, 0.6667, 0.1134], ["Si", 0.5, 0.1667, 0.1134], ["Si", 0.6667, 0.5, 0.1134], ["Si", 0.8333, 0.8333, 0.1134], ["Si", 0.6667, 1.0, 0.1134], ["Si", 0.8333, 0.3333, 0.1134], ["Si", 0.0, 0.6667, 0.1134], ["Si", 0.0, 0.1667, 0.1134], ["C", 0.1667, 0.6667, 0.1276], ["C", 0.3333, 0.0, 0.1276], ["C", 0.1667, 0.1667, 0.1276], ["C", 0.3333, 0.5, 0.1276], ["C", 0.5, 0.8333, 0.1276], ["C", 0.5, 0.3333, 0.1276], ["C", 0.6667, 0.6667, 0.1276], ["C", 0.8333, 0.0, 0.1276], ["C", 0.6667, 0.1667, 0.1276], ["C", 0.8333, 0.5, 0.1276], ["C", 0.0, 0.8333, 0.1276], ["C", 0.0, 0.3333, 0.1276], ["Si", 0.1667, 0.6667, 0.1701], ["Si", 0.3333, 0.0, 0.1701], ["Si", 0.1667, 0.1667, 0.1701], ["Si", 0.3333, 0.5, 0.1701], ["Si", 0.5, 0.8333, 0.1701], ["Si", 0.5, 0.3333, 0.1701], ["Si", 0.6667, 0.6667, 0.1701], ["Si", 0.8333, 0.0, 0.1701], ["Si", 0.6667, 0.1667, 0.1701], ["Si", 0.8333, 0.5, 0.1701], ["Si", 0.0, 0.8333, 0.1701], ["Si", 0.0, 0.3333, 0.1701], ["C", 1.0, 0.5, 0.1842], ["C", 0.1667, 0.8333, 0.1842], ["C", 0.0, 0.0, 0.1842], ["C", 0.1667, 0.3333, 0.1842], ["C", 0.3333, 0.6667, 0.1842], ["C", 0.3333, 0.1667, 0.1842], ["C", 0.5, 0.5, 0.1842], ["C", 0.6667, 0.8333, 0.1842], ["C", 0.5, 1.0, 0.1842], ["C", 0.6667, 0.3333, 0.1842], ["C", 0.8333, 0.6667, 0.1842], ["C", 0.8333, 0.1667, 0.1842], ["Si", 1.0, 0.5, 0.2268], ["Si", 0.1667, 0.8333, 0.2268], ["Si", 0.0, 0.0, 0.2268], ["Si", 0.1667, 0.3333, 0.2268], ["Si", 0.3333, 0.6667, 0.2268], ["Si", 0.3333, 0.1667, 0.2268], ["Si", 0.5, 0.5, 0.2268], ["Si", 0.6667, 0.8333, 0.2268], ["Si", 0.5, 1.0, 0.2268], ["Si", 0.6667, 0.3333, 0.2268], ["Si", 0.8333, 0.6667, 0.2268], ["Si", 0.8333, 0.1667, 0.2268], ["C", 0.1667, 0.6667, 0.241], ["C", 0.3333, 0.0, 0.241], ["C", 0.1667, 0.1667, 0.241], ["C", 0.3333, 0.5, 0.241], ["C", 0.5, 0.8333, 0.241], ["C", 0.5, 0.3333, 0.241], ["C", 0.6667, 0.6667, 0.241], ["C", 0.8333, 0.0, 0.241], ["C", 0.6667, 0.1667, 0.241], ["C", 0.8333, 0.5, 0.241], ["C", 0.0, 0.8333, 0.241], ["C", 0.0, 0.3333, 0.241], ["H", 0.1667, 0.6667, 0.2651], ["H", 0.3333, 0.0, 0.2651], ["H", 0.1667, 0.1667, 0.2651], ["H", 0.3333, 0.5, 0.2651], ["H", 0.5, 0.8333, 0.2651], ["H", 0.5, 0.3333, 0.2651], ["H", 0.6667, 0.6667, 0.2651], ["H", 0.8333, 0.0, 0.2651], ["H", 0.6667, 0.1667, 0.2651], ["H", 0.8333, 0.5, 0.2651], ["H", 0.0, 0.8333, 0.2651], ["H", 0.0, 0.3333, 0.2651], ["Ho", 0.0417, 0.9549, 0.8568], ["O", 0.8266, 0.665, 0.6554], ["O", 0.3436, 0.0404, 0.7427], ["O", 0.1427, 0.8205, 0.6501], ["O", 0.494, 0.2598, 0.8519], ["Ho", 0.1437, 0.4829, 0.687], ["Ti", 0.8821, 0.5508, 0.8626], ["O", 0.1642, 0.8453, 0.9624], ["O", 0.8898, 0.0985, 0.855], ["O", 0.6705, 0.7892, 0.9065], ["O", 0.9462, 0.3811, 0.9074], ["O", 0.2114, 0.9972, 0.8241], ["Ti", 0.7916, 0.2585, 0.9305], ["O", 0.8341, 0.1625, 0.9628], ["O", 0.0659, 0.6073, 0.7124], ["O", 0.3586, 0.5795, 0.7112], ["Ti", 0.6104, 0.5837, 0.8209], ["O", 0.7493, 0.9335, 0.7694], ["O", 0.6135, 0.6479, 0.7807], ["O", 0.7652, 0.3991, 0.718], ["O", 0.486, 0.7825, 0.756], ["O", 0.7762, 0.3403, 0.777], ["O", 0.6747, 0.3414, 0.6542], ["O", 0.9975, 0.4903, 0.9629], ["O", 0.231, 0.8392, 0.7835], ["Ho", 0.6234, 0.4563, 0.6903], ["O", 0.0927, 0.555, 0.7675], ["O", 0.8478, 0.5905, 0.9037], ["O", 0.459, 0.84, 0.913], ["O", 0.0377, 0.2983, 0.7166], ["O", 0.9577, 0.959, 0.653], ["Ho", 0.6341, 0.4575, 0.9315], ["Ti", 0.988, 0.2819, 0.8743], ["Ti", 0.6527, 0.9373, 0.7336], ["O", 0.0544, 0.9844, 0.7664], ["Ho", 0.8118, 0.2157, 0.8106], ["O", 0.5261, 0.8626, 0.6997], ["Ti", 0.5078, 0.7137, 0.9317], ["O", 0.3916, 0.7233, 0.8125], ["O", 0.1091, 0.2633, 0.9031], ["Ho", 0.2642, 0.7649, 0.7413], ["O", 0.5056, 0.018, 0.654], ["Ho", 0.855, 0.8071, 0.751], ["O", 0.1849, 0.1395, 0.7124], ["O", 0.3575, 0.1834, 0.9656], ["Ho", 0.2123, 0.1516, 0.932], ["O", 0.3774, 0.5579, 0.9106], ["O", 0.6571, 0.8356, 0.9639], ["Ho", 0.5593, 0.2454, 0.7527], ["Ho", 0.1864, 0.5011, 0.8053], ["Ho", 0.1193, 0.2281, 0.7566], ["O", 0.1769, 0.3318, 0.9625], ["Ho", 0.3787, 0.9237, 0.8238], ["O", 0.6916, 0.3326, 0.9622], ["Ti", 0.045, 0.7217, 0.6833], ["O", 0.4944, 0.0186, 0.8671], ["O", 0.2123, 0.8717, 0.702], ["O", 0.8227, 0.9613, 0.709], ["O", 0.3248, 0.0233, 0.9114], ["Ho", 0.6686, 0.1694, 0.6841], ["O", 0.6523, 0.1004, 0.7345], ["Ti", 0.4886, 0.6976, 0.6811], ["Ti", 0.5804, 0.8163, 0.797], ["Ti", 0.3325, 0.8835, 0.9338], ["O", 0.2986, 0.1357, 0.6562], ["Ti", 0.2347, 0.0115, 0.7765], ["O", 0.0121, 0.9069, 0.9085], ["O", 0.8502, 0.6758, 0.9605], ["O", 0.01, 0.5303, 0.6551], ["O", 0.1485, 0.713, 0.9163], ["O", 0.512, 0.4299, 0.7371], ["Ti", 0.3005, 0.0778, 0.6973], ["O", 0.4731, 0.9864, 0.9633], ["O", 0.7352, 0.544, 0.84], ["O", 0.6616, 0.8162, 0.6534], ["O", 0.8729, 0.6266, 0.762], ["O", 0.6473, 0.7591, 0.8351], ["O", 0.7698, 0.1023, 0.9074], ["O", 0.4533, 0.1273, 0.7986], ["Ti", 0.3455, 0.2078, 0.8237], ["O", 0.8865, 0.3793, 0.8487], ["Ti", 0.9052, 0.4885, 0.7507], ["O", 0.3344, 0.6603, 0.6544], ["Ho", 0.6449, 0.9359, 0.8714], ["O", 0.4253, 0.3096, 0.907], ["O", 0.0184, 0.0179, 0.9642], ["Ti", 0.999, 0.7395, 0.9278], ["O", 0.4249, 0.4447, 0.8282], ["O", 0.157, 0.3325, 0.654], ["O", 0.0194, 0.7258, 0.8535], ["O", 0.6209, 0.9851, 0.8169], ["O", 0.4998, 0.5167, 0.6559], ["Ho", 0.0223, 0.1468, 0.6833], ["Ho", 0.839, 0.9718, 0.9347], ["O", 0.4937, 0.2145, 0.7016], ["Ti", 0.4836, 0.1701, 0.8867], ["O", 0.1488, 0.4219, 0.8548], ["Ho", 0.3285, 0.398, 0.8749], ["O", 0.6559, 0.2765, 0.9062], ["O", 0.9311, 0.7839, 0.7046], ["O", 0.3011, 0.4637, 0.7675], ["O", 0.8402, 0.1662, 0.6551], ["O", 0.5207, 0.5327, 0.9615], ["O", 0.2121, 0.1798, 0.8557], ["Ho", 0.1581, 0.4895, 0.9326], ["O", 0.2896, 0.2193, 0.7848], ["Ti", 0.4611, 0.5601, 0.7468], ["Ti", 0.8086, 0.8161, 0.6802], ["O", 0.3394, 0.6773, 0.962], ["O", 0.6446, 0.6829, 0.7053], ["O", 0.0199, 0.275, 0.7941]]}, "structure_after_r2scan": {"lattice_angstrom": [[9.228, 5.328, 0.0], [-9.228, 5.328, 0.0], [0.0, 0.0, 44.399]], "sites_fractional": [["Si", 0.9994, 0.4988, 0.6183], ["Si", 0.165, 0.8295, 0.6162], ["Si", 0.9956, 0.9933, 0.6167], ["Si", 0.1632, 0.3307, 0.6173], ["Si", 0.3344, 0.665, 0.6165], ["Si", 0.3307, 0.1622, 0.6188], ["Si", 0.4995, 0.4998, 0.6193], ["Si", 0.6673, 0.8307, 0.6156], ["Si", 0.4947, 0.9965, 0.6162], ["Si", 0.6674, 0.331, 0.6178], ["Si", 0.8299, 0.6623, 0.6167], ["Si", 0.8301, 0.1646, 0.6172], ["C", 0.1673, 0.6644, 0.6031], ["C", 0.3293, 0.9977, 0.6026], ["C", 0.1638, 0.1627, 0.6043], ["C", 0.3325, 0.4969, 0.6037], ["C", 0.5003, 0.8313, 0.6029], ["C", 0.4985, 0.3318, 0.6051], ["C", 0.6648, 0.6632, 0.6027], ["C", 0.8324, 0.9987, 0.6029], ["C", 0.6644, 0.1642, 0.6029], ["C", 0.8328, 0.4985, 0.6035], ["C", 0.9972, 0.829, 0.603], ["C", 0.9972, 0.3313, 0.6032], ["Si", 0.1669, 0.666, 0.5606], ["Si", 0.3325, 1.0, 0.5605], ["Si", 0.1661, 0.1658, 0.5611], ["Si", 0.3334, 0.4993, 0.5609], ["Si", 0.5, 0.8328, 0.5604], ["Si", 0.4995, 0.3331, 0.5615], ["Si", 0.666, 0.6654, 0.5604], ["Si", 0.8332, 0.0, 0.5604], ["Si", 0.6665, 0.1666, 0.5606], ["Si", 0.8333, 0.4997, 0.5608], ["Si", 0.9993, 0.8325, 0.5604], ["Si", 0.9993, 0.3331, 0.5608], ["C", 0.1667, 0.5, 0.5465], ["C", 0.3333, 0.8333, 0.5465], ["C", 0.1667, 1.0, 0.5465], ["C", 0.3333, 0.3333, 0.5465], ["C", 0.5, 0.6667, 0.5465], ["C", 0.5, 0.1667, 0.5465], ["C", 0.6667, 0.5, 0.5465], ["C", 0.8333, 0.8333, 0.5465], ["C", 0.6667, 1.0, 0.5465], ["C", 0.8333, 0.3333, 0.5465], ["C", 0.0, 0.6667, 0.5465], ["C", 0.0, 0.1667, 0.5465], ["Si", 0.1667, 0.5, 0.5038], ["Si", 0.3333, 0.8333, 0.5038], ["Si", 0.1667, 1.0, 0.5038], ["Si", 0.3333, 0.3333, 0.5038], ["Si", 0.5, 0.6667, 0.5038], ["Si", 0.5, 0.1667, 0.5038], ["Si", 0.6667, 0.5, 0.5038], ["Si", 0.8333, 0.8333, 0.5038], ["Si", 0.6667, 1.0, 0.5038], ["Si", 0.8333, 0.3333, 0.5038], ["Si", 0.0, 0.6667, 0.5038], ["Si", 0.0, 0.1667, 0.5038], ["C", 0.1667, 0.6667, 0.4896], ["C", 0.3333, 0.0, 0.4896], ["C", 0.1667, 0.1667, 0.4896], ["C", 0.3333, 0.5, 0.4896], ["C", 0.5, 0.8333, 0.4896], ["C", 0.5, 0.3333, 0.4896], ["C", 0.6667, 0.6667, 0.4896], ["C", 0.8333, 0.0, 0.4896], ["C", 0.6667, 0.1667, 0.4896], ["C", 0.8333, 0.5, 0.4896], ["C", 0.0, 0.8333, 0.4896], ["C", 0.0, 0.3333, 0.4896], ["Si", 0.1667, 0.6667, 0.4471], ["Si", 0.3333, 0.0, 0.4471], ["Si", 0.1667, 0.1667, 0.4471], ["Si", 0.3333, 0.5, 0.4471], ["Si", 0.5, 0.8333, 0.4471], ["Si", 0.5, 0.3333, 0.4471], ["Si", 0.6667, 0.6667, 0.4471], ["Si", 0.8333, 0.0, 0.4471], ["Si", 0.6667, 0.1667, 0.4471], ["Si", 0.8333, 0.5, 0.4471], ["Si", 0.0, 0.8333, 0.4471], ["Si", 0.0, 0.3333, 0.4471], ["C", 1.0, 0.5, 0.433], ["C", 0.1667, 0.8333, 0.433], ["C", 0.0, 0.0, 0.433], ["C", 0.1667, 0.3333, 0.433], ["C", 0.3333, 0.6667, 0.433], ["C", 0.3333, 0.1667, 0.433], ["C", 0.5, 0.5, 0.433], ["C", 0.6667, 0.8333, 0.433], ["C", 0.5, 1.0, 0.433], ["C", 0.6667, 0.3333, 0.433], ["C", 0.8333, 0.6667, 0.433], ["C", 0.8333, 0.1667, 0.433], ["Si", 1.0, 0.5, 0.3904], ["Si", 0.1667, 0.8333, 0.3904], ["Si", 0.0, 0.0, 0.3904], ["Si", 0.1667, 0.3333, 0.3904], ["Si", 0.3333, 0.6667, 0.3904], ["Si", 0.3333, 0.1667, 0.3904], ["Si", 0.5, 0.5, 0.3904], ["Si", 0.6667, 0.8333, 0.3904], ["Si", 0.5, 1.0, 0.3904], ["Si", 0.6667, 0.3333, 0.3904], ["Si", 0.8333, 0.6667, 0.3904], ["Si", 0.8333, 0.1667, 0.3904], ["C", 0.1667, 0.6667, 0.3762], ["C", 0.3333, 0.0, 0.3762], ["C", 0.1667, 0.1667, 0.3762], ["C", 0.3333, 0.5, 0.3762], ["C", 0.5, 0.8333, 0.3762], ["C", 0.5, 0.3333, 0.3762], ["C", 0.6667, 0.6667, 0.3762], ["C", 0.8333, 0.0, 0.3762], ["C", 0.6667, 0.1667, 0.3762], ["C", 0.8333, 0.5, 0.3762], ["C", 0.0, 0.8333, 0.3762], ["C", 0.0, 0.3333, 0.3762], ["H", 0.1667, 0.6667, 0.3521], ["H", 0.3333, 0.0, 0.3521], ["H", 0.1667, 0.1667, 0.3521], ["H", 0.3333, 0.5, 0.3521], ["H", 0.5, 0.8333, 0.3521], ["H", 0.5, 0.3333, 0.3521], ["H", 0.6667, 0.6667, 0.3521], ["H", 0.8333, 0.0, 0.3521], ["H", 0.6667, 0.1667, 0.3521], ["H", 0.8333, 0.5, 0.3521], ["H", 0.0, 0.8333, 0.3521], ["H", 0.0, 0.3333, 0.3521], ["Si", 0.0007, 0.502, 0.9997], ["Si", 0.1666, 0.8363, 0.0003], ["Si", 0.0046, 0.0035, 0.0008], ["Si", 0.1684, 0.3329, 0.9993], ["Si", 0.3339, 0.668, 0.9996], ["Si", 0.3379, 0.1704, 0.0007], ["Si", 0.5032, 0.5057, 0.9984], ["Si", 0.6645, 0.8327, 0.0006], ["Si", 0.4946, 0.9969, 0.9998], ["Si", 0.6712, 0.3318, 0.9998], ["Si", 0.836, 0.668, 0.9993], ["Si", 0.8336, 0.1656, 0.0001], ["C", 0.1682, 0.669, 0.0137], ["C", 0.3328, 0.0009, 0.0147], ["C", 0.1696, 0.1689, 0.0147], ["C", 0.3352, 0.5017, 0.0133], ["C", 0.4992, 0.8333, 0.0142], ["C", 0.5061, 0.3388, 0.0132], ["C", 0.6695, 0.6687, 0.0136], ["C", 0.834, 0.9997, 0.0137], ["C", 0.6652, 0.1635, 0.0135], ["C", 0.8342, 0.5008, 0.0139], ["C", 0.0003, 0.8342, 0.0141], ["C", 0.0002, 0.3336, 0.0135], ["Si", 0.1671, 0.667, 0.0564], ["Si", 0.3329, 0.9998, 0.0568], ["Si", 0.1672, 0.1671, 0.0568], ["Si", 0.3337, 0.5002, 0.0562], ["Si", 0.4994, 0.8331, 0.0567], ["Si", 0.5015, 0.335, 0.0562], ["Si", 0.6672, 0.6667, 0.0564], ["Si", 0.8334, 0.9998, 0.0566], ["Si", 0.666, 0.1659, 0.0565], ["Si", 0.8332, 0.5002, 0.0565], ["Si", 0.9999, 0.8332, 0.0567], ["Si", 0.0, 0.3333, 0.0563], ["C", 0.1667, 0.5, 0.0708], ["C", 0.3333, 0.8333, 0.0708], ["C", 0.1667, 1.0, 0.0708], ["C", 0.3333, 0.3333, 0.0708], ["C", 0.5, 0.6667, 0.0708], ["C", 0.5, 0.1667, 0.0708], ["C", 0.6667, 0.5, 0.0708], ["C", 0.8333, 0.8333, 0.0708], ["C", 0.6667, 1.0, 0.0708], ["C", 0.8333, 0.3333, 0.0708], ["C", 0.0, 0.6667, 0.0708], ["C", 0.0, 0.1667, 0.0708], ["Si", 0.1667, 0.5, 0.1134], ["Si", 0.3333, 0.8333, 0.1134], ["Si", 0.1667, 1.0, 0.1134], ["Si", 0.3333, 0.3333, 0.1134], ["Si", 0.5, 0.6667, 0.1134], ["Si", 0.5, 0.1667, 0.1134], ["Si", 0.6667, 0.5, 0.1134], ["Si", 0.8333, 0.8333, 0.1134], ["Si", 0.6667, 1.0, 0.1134], ["Si", 0.8333, 0.3333, 0.1134], ["Si", 0.0, 0.6667, 0.1134], ["Si", 0.0, 0.1667, 0.1134], ["C", 0.1667, 0.6667, 0.1276], ["C", 0.3333, 0.0, 0.1276], ["C", 0.1667, 0.1667, 0.1276], ["C", 0.3333, 0.5, 0.1276], ["C", 0.5, 0.8333, 0.1276], ["C", 0.5, 0.3333, 0.1276], ["C", 0.6667, 0.6667, 0.1276], ["C", 0.8333, 0.0, 0.1276], ["C", 0.6667, 0.1667, 0.1276], ["C", 0.8333, 0.5, 0.1276], ["C", 0.0, 0.8333, 0.1276], ["C", 0.0, 0.3333, 0.1276], ["Si", 0.1667, 0.6667, 0.1701], ["Si", 0.3333, 0.0, 0.1701], ["Si", 0.1667, 0.1667, 0.1701], ["Si", 0.3333, 0.5, 0.1701], ["Si", 0.5, 0.8333, 0.1701], ["Si", 0.5, 0.3333, 0.1701], ["Si", 0.6667, 0.6667, 0.1701], ["Si", 0.8333, 0.0, 0.1701], ["Si", 0.6667, 0.1667, 0.1701], ["Si", 0.8333, 0.5, 0.1701], ["Si", 0.0, 0.8333, 0.1701], ["Si", 0.0, 0.3333, 0.1701], ["C", 1.0, 0.5, 0.1842], ["C", 0.1667, 0.8333, 0.1842], ["C", 0.0, 0.0, 0.1842], ["C", 0.1667, 0.3333, 0.1842], ["C", 0.3333, 0.6667, 0.1842], ["C", 0.3333, 0.1667, 0.1842], ["C", 0.5, 0.5, 0.1842], ["C", 0.6667, 0.8333, 0.1842], ["C", 0.5, 1.0, 0.1842], ["C", 0.6667, 0.3333, 0.1842], ["C", 0.8333, 0.6667, 0.1842], ["C", 0.8333, 0.1667, 0.1842], ["Si", 1.0, 0.5, 0.2268], ["Si", 0.1667, 0.8333, 0.2268], ["Si", 0.0, 0.0, 0.2268], ["Si", 0.1667, 0.3333, 0.2268], ["Si", 0.3333, 0.6667, 0.2268], ["Si", 0.3333, 0.1667, 0.2268], ["Si", 0.5, 0.5, 0.2268], ["Si", 0.6667, 0.8333, 0.2268], ["Si", 0.5, 1.0, 0.2268], ["Si", 0.6667, 0.3333, 0.2268], ["Si", 0.8333, 0.6667, 0.2268], ["Si", 0.8333, 0.1667, 0.2268], ["C", 0.1667, 0.6667, 0.241], ["C", 0.3333, 0.0, 0.241], ["C", 0.1667, 0.1667, 0.241], ["C", 0.3333, 0.5, 0.241], ["C", 0.5, 0.8333, 0.241], ["C", 0.5, 0.3333, 0.241], ["C", 0.6667, 0.6667, 0.241], ["C", 0.8333, 0.0, 0.241], ["C", 0.6667, 0.1667, 0.241], ["C", 0.8333, 0.5, 0.241], ["C", 0.0, 0.8333, 0.241], ["C", 0.0, 0.3333, 0.241], ["H", 0.1667, 0.6667, 0.2651], ["H", 0.3333, 0.0, 0.2651], ["H", 0.1667, 0.1667, 0.2651], ["H", 0.3333, 0.5, 0.2651], ["H", 0.5, 0.8333, 0.2651], ["H", 0.5, 0.3333, 0.2651], ["H", 0.6667, 0.6667, 0.2651], ["H", 0.8333, 0.0, 0.2651], ["H", 0.6667, 0.1667, 0.2651], ["H", 0.8333, 0.5, 0.2651], ["H", 0.0, 0.8333, 0.2651], ["H", 0.0, 0.3333, 0.2651], ["Ho", 0.0423, 0.8975, 0.8593], ["O", 0.8205, 0.6647, 0.6547], ["O", 0.3405, 0.1571, 0.7457], ["O", 0.1536, 0.819, 0.6528], ["O", 0.4764, 0.273, 0.8523], ["Ho", 0.1569, 0.4957, 0.6849], ["Ti", 0.8659, 0.5212, 0.8655], ["O", 0.1621, 0.8399, 0.9627], ["O", 0.8511, 0.0861, 0.8538], ["O", 0.6619, 0.7758, 0.9058], ["O", 0.9316, 0.3581, 0.9105], ["O", 0.191, 0.958, 0.8193], ["Ti", 0.769, 0.2351, 0.9307], ["O", 0.8263, 0.1534, 0.9626], ["O", 0.1394, 0.6548, 0.7134], ["O", 0.3783, 0.5793, 0.71], ["Ti", 0.6015, 0.5868, 0.8259], ["O", 0.7591, 0.9255, 0.7702], ["O", 0.6071, 0.6294, 0.7845], ["O", 0.7956, 0.439, 0.7282], ["O", 0.5141, 0.7708, 0.7528], ["O", 0.7629, 0.3428, 0.7856], ["O", 0.6775, 0.3308, 0.6545], ["O", 0.0023, 0.5079, 0.9631], ["O", 0.2836, 0.8685, 0.7693], ["Ho", 0.6697, 0.4713, 0.6903], ["O", 0.0855, 0.5346, 0.7788], ["O", 0.836, 0.5593, 0.9068], ["O", 0.4524, 0.8255, 0.912], ["O", 0.0523, 0.3204, 0.7173], ["O", 0.9714, 0.9707, 0.6542], ["Ho", 0.6137, 0.433, 0.932], ["Ti", 0.9598, 0.2487, 0.8771], ["Ti", 0.6684, 0.9401, 0.7322], ["O", 0.0643, 0.9901, 0.7633], ["Ho", 0.8166, 0.2008, 0.812], ["O", 0.5552, 0.8708, 0.6977], ["Ti", 0.5006, 0.6959, 0.931], ["O", 0.3821, 0.7105, 0.8039], ["O", 0.0795, 0.2166, 0.9041], ["Ho", 0.2715, 0.6753, 0.7527], ["O", 0.4831, 0.9917, 0.652], ["Ho", 0.8671, 0.8078, 0.7508], ["O", 0.1731, 0.1583, 0.7067], ["O", 0.3498, 0.1788, 0.9648], ["Ho", 0.1975, 0.112, 0.9309], ["O", 0.365, 0.5371, 0.9102], ["O", 0.6534, 0.8287, 0.9633], ["Ho", 0.5797, 0.2556, 0.7523], ["Ho", 0.204, 0.4451, 0.8086], ["Ho", 0.1366, 0.2299, 0.7531], ["O", 0.1695, 0.3323, 0.9629], ["Ho", 0.3721, 0.9053, 0.8176], ["O", 0.6863, 0.3241, 0.9622], ["Ti", 0.1194, 0.7891, 0.6921], ["O", 0.4718, 0.0084, 0.8624], ["O", 0.269, 0.9484, 0.7063], ["O", 0.8368, 0.9634, 0.7107], ["O", 0.318, 0.0022, 0.9113], ["Ho", 0.6349, 0.1282, 0.6814], ["O", 0.6564, 0.1007, 0.7341], ["Ti", 0.5045, 0.6916, 0.6795], ["Ti", 0.5906, 0.8144, 0.7952], ["Ti", 0.3277, 0.8659, 0.9347], ["O", 0.3235, 0.1543, 0.6557], ["Ti", 0.243, 0.0122, 0.7719], ["O", 0.0016, 0.8721, 0.91], ["O", 0.8438, 0.6683, 0.9617], ["O", 0.0075, 0.5052, 0.6546], ["O", 0.1474, 0.696, 0.9178], ["O", 0.5415, 0.4396, 0.7366], ["Ti", 0.3223, 0.1359, 0.6972], ["O", 0.4709, 0.98, 0.963], ["O", 0.7315, 0.5546, 0.846], ["O", 0.6767, 0.8201, 0.6531], ["O", 0.8988, 0.6546, 0.7743], ["O", 0.6478, 0.7727, 0.8351], ["O", 0.7534, 0.0821, 0.9074], ["O", 0.4324, 0.1226, 0.7975], ["Ti", 0.3211, 0.166, 0.8256], ["O", 0.8645, 0.3534, 0.8521], ["Ti", 0.9025, 0.4969, 0.764], ["O", 0.349, 0.6628, 0.6541], ["Ho", 0.6248, 0.9236, 0.8717], ["O", 0.4091, 0.2861, 0.909], ["O", 0.0107, 0.0097, 0.9639], ["Ti", 0.9891, 0.7083, 0.9308], ["O", 0.4144, 0.487, 0.8365], ["O", 0.1544, 0.3299, 0.654], ["O", 0.024, 0.6843, 0.8569], ["O", 0.6075, 0.9805, 0.812], ["O", 0.5105, 0.52, 0.6566], ["Ho", 0.996, 0.1578, 0.6835], ["Ho", 0.8322, 0.9582, 0.934], ["O", 0.5262, 0.2373, 0.7026], ["Ti", 0.4609, 0.1561, 0.8846], ["O", 0.122, 0.3694, 0.8552], ["Ho", 0.3056, 0.3598, 0.8771], ["O", 0.6332, 0.2516, 0.9051], ["O", 0.9529, 0.7872, 0.7059], ["O", 0.3084, 0.4689, 0.7631], ["O", 0.8239, 0.1574, 0.6544], ["O", 0.517, 0.5269, 0.9612], ["O", 0.2115, 0.1178, 0.8641], ["Ho", 0.1489, 0.4804, 0.9336], ["O", 0.2548, 0.2418, 0.7995], ["Ti", 0.4856, 0.5629, 0.7452], ["Ti", 0.8277, 0.8159, 0.6787], ["O", 0.3356, 0.6717, 0.9616], ["O", 0.6662, 0.6846, 0.7052], ["O", 0.0115, 0.2553, 0.7904]]}, "definitions": "The barrier for holes is the channel's valence edge less the insulator's, and that for electrons is the insulator's conduction edge less the channel's. By our own rule, the glass's valence edge passes over one filled level for every 20 anions, which in oxides usually puts it 0.2 to 0.7 eV under the highest, and with nitrogen can put it further. Its conduction edge passes over up to as many empty levels that are spread over fewer than ten atoms.", "run_times": ["r²SCAN and HSE06 on the channel's crystal in our DFT code (8 atoms): 8 s on 16 vCPUs (Intel Xeon).", "melt, quench and vibrations of the glass with PET-MAD, 6 runs (99 atoms): 982 to 1,122 s each on 4 vCPUs (Intel Xeon).", "r²SCAN relaxation of the glass in our DFT code, 6 runs (99 atoms): 205 to 442 s each on 16 vCPUs (AMD EPYC, Intel Xeon).", "levels of the glass in our DFT code, once with HSE06 and twice with dielectric-dependent PBE0, 6 runs (99 atoms): 241 to 452 s each on 16 vCPUs (AMD EPYC).", "melt and quench of the insulator on the channel with PET-MAD, 10 runs (279 atoms): 628 to 1,791 s each on 16 vCPUs (AMD EPYC, Intel Xeon).", "r²SCAN relaxation of the stack in our DFT code, 10 runs (375 atoms): 253 to 463 s each on 16 vCPUs (AMD EPYC, Intel Xeon)."]}